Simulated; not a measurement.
{"material": "Nb₃Au on 6H-SiC(0001)", "family": "contacts to silicon carbide", "design": {"semiconductor": "6H-SiC", "face": "(0001)", "contact": "Nb3Au"}, "name": "Nb₃Au on 6H-SiC(0001)", "semiconductor": "6H-SiC", "semiconductor_face": "(0001)", "contact": "Nb3Au", "contact_structure": "relaxed from COD 1510254", "contact_space_group": "Pm-3n", "spin": "none, so any magnetic order is left out", "terminating_element": null, "segregated_element": null, "method": "Periodic cells of alternating semiconductor and contact, each with two interfaces and its own orientation of the contact, which takes the strain. The learned potential PET-MAD chose each cell's endings and arrangement. Our DFT code then relaxed all but the semiconductor's middle in r²SCAN (PAW, 480 eV). A barrier joins r²SCAN's Fermi level to the bulk's HSE06 band edges through the electrostatic potential in that middle, with spin–orbit coupling in the valence edge. It is the named face's, and the interface energy is the mean of that face's and the opposite one's. The interface energy is against the bulk semiconductor and the strained contact, whose strain energy is the learned potential's, at the chemical potentials given, which are in the middle of any range that is left free, and against the pure element for any added atoms. That with no reservoir has each cell at the potentials that favour it least, of those that the two crystals allow. A relaxation has settled once its forces are under 0.12 eV/Å and the next step promises under 0.03 eV, or once they are under 0.35 eV/Å and two steps have gained under 0.03 eV.", "check_against_measurements": {"summary": "This method failed its comparison with measurements on such contacts. Against 8 published barriers of cleanly laid or reacted contacts on bare 6H-SiC, it was 0.39 eV off (root mean square), and 0.18 eV too high on average. Seven more, on oxygen-covered 3C-SiC, were 0.71 eV too low. Over all 15, the difference between two contacts was 0.51 eV off, which is worse than the 0.41 eV of predicting none, and had the right sign in only 12 of 23 pairs that differ by 0.2 eV or more. Most compounds, and interface energies, are unchecked. The calculated gaps are 0.11 to 0.14 eV under the measured ones in Hara's thesis (Kyoto University). So these values are this method's, and aren't known to be a real contact's.", "properties": {}}, "notes": ["with one cell, the barrier is that of the arrangement found, and another search could give a different one", "on this polar face the barrier is rough, as the potential's slope in the semiconductor's middle is followed in a straight line to the face", "every interface is clean and at 0 K; the search lets the outer 3 to 4 Å of each crystal mix, which for a reactive metal can take up most or all of the contact, as that may be only 11 Å thick", "the search is short and can miss the lowest arrangement, and the barriers have no image lowering or band bending", "the k-mesh is shifted to leave out the zone's centre, so states at a band's very edge aren't sampled; a negative barrier means that the Fermi level lies in the band, and its size is rough", "VASP supplied the band edges' small steps from the k-mesh to the true extrema, and the spin–orbit shift", "the search could add or remove outer atoms, so the element that meets the contact needn't be the one that usually ends this face"], "electron_barrier_eV": 0.97, "hole_barrier_eV": 1.94, "hse06_band_gap_eV": 2.91, "interface_energy_J_per_m2": 1.67, "interface_energy_with_no_reservoir_J_per_m2": 1.79, "values_are": "means over the cells", "cells_without_a_result": 0, "barrier_standard_error_eV": 0.27, "barrier_standard_error_is": "from the 0.27 eV by which such a contact's cells usually scatter", "chemical_potentials_against_the_elements_eV": {"Si": -0.36, "C": -0.36, "Nb": -0.09, "Au": -0.26}, "cells": [{"contact_face": "(210)", "contact_strains_percent": [5.5, 2.2], "area_angstrom2": 65.6, "formula": "C72Au11Nb36Si74", "electron_barrier_eV": 0.97, "hole_barrier_eV": 1.94, "interface_energy_J_per_m2": 1.67, "rough_electron_barrier_at_the_opposite_face_eV": 1.26, "k_mesh": [6, 2, 1], "largest_force_eV_per_angstrom": 0.094, "relaxation_settled": true, "thickest_mixed_layer_angstrom": 0.0, "contact_atoms": 47, "contact_atoms_over_3.6_angstrom_from_the_semiconductors": 29, "structure_from_the_learned_potential": {"lattice_angstrom": [[0.0, 5.329, 0.0], [-12.307, 0.0, 0.0], [-2.183, 2.536, 36.395]], "species": ["Nb", "Nb", "Nb", "Au", "Nb", "Nb", "Au", "Nb", "Au", "Nb", "Nb", "Nb", "Nb", "Nb", "Si", "C", "C", "C", "C", "C", "C", "C", "C", "Si", "Si", "Si", "Si", "Si", "Si", "Si", "Si", "C", "C", "C", "C", "C", "C", "C", "C", "Si", "Si", "Si", "Si", "Si", "Si", "Si", "Si", "C", "C", "C", "C", "C", "C", "C", "C", "Si", "Si", "Si", "Si", "Si", "Si", "Si", "Si", "C", "C", "C", "C", "C", "C", "C", "C", "Si", "Si", "Si", "Si", "Si", "Si", "Si", "Si", "C", "C", "C", "C", "C", "C", "C", "C", "Si", "Si", "Si", "Si", "Si", "Si", "Si", "Si", "C", "C", "C", "C", "C", "C", "C", "C", "Si", "Si", "Si", "Si", "Si", "Si", "Si", "Si", "C", "C", "C", "C", "C", "C", "C", "C", "Si", "Si", "Si", "Si", "Si", "Si", "Si", "Si", "C", "C", "C", "C", "C", "C", "C", "C", "Si", "Si", "Si", "Si", "Si", "Si", "Si", "Si", "C", "C", "C", "C", "C", "C", "C", "C", "Si", "Si", "Si", "Si", "Si", "Si", "Si", "Si", "Si", "Nb", "Nb", "Nb", "Nb", "Au", "Nb", "Nb", "Au", "Nb", "Nb", "Nb", "Nb", "Au", "Nb", "Nb", "Au", "Nb", "Nb", "Nb", "Nb", "Au", "Nb", "Nb", "Au", "Nb", "Nb", "Nb", "Nb", "Au", "Nb", "Nb", "Au", "Nb"], "cartesian_positions_angstrom": [[-9.183, 1.384, -14.643], [-9.281, 4.081, -14.598], [-0.191, 2.817, -14.639], [-3.106, 2.88, -14.697], [-6.203, 2.799, -14.527], [-1.787, 0.188, -14.353], [-6.807, 0.099, -13.523], [-11.802, 5.242, -12.689], [-10.615, 2.57, -12.667], [-4.412, 1.393, -12.643], [-4.446, 4.089, -12.321], [-1.546, 2.84, -12.176], [-7.567, 2.745, -12.132], [-9.129, 5.266, -11.989], [-2.155, 0.245, -11.968], [-6.101, 3.534, -10.463], [-0.042, 3.575, -10.433], [-10.759, 0.844, -10.429], [-7.729, 0.957, -10.419], [-9.153, 3.606, -10.396], [-4.612, 0.819, -10.413], [-3.062, 3.535, -10.358], [-1.571, 0.912, -10.304], [-12.266, 1.772, -9.822], [-6.129, 1.75, -9.819], [-10.789, 4.414, -9.804], [-9.249, 1.822, -9.781], [-7.602, 4.496, -9.771], [-3.138, 1.765, -9.719], [-4.611, 4.422, -9.699], [-1.533, 4.434, -9.69], [-12.306, 1.776, -7.904], [-10.768, 4.431, -7.898], [-6.155, 1.774, -7.895], [-9.245, 1.789, -7.886], [-7.672, 4.457, -7.88], [-4.614, 4.428, -7.833], [-3.09, 1.769, -7.837], [-1.54, 4.437, -7.827], [-9.232, 0.005, -7.264], [-7.692, 2.668, -7.26], [-12.296, 0.002, -7.242], [-10.777, 2.666, -7.245], [-1.537, 2.65, -7.23], [-6.152, 0.011, -7.227], [-4.628, 2.652, -7.218], [-3.078, 5.325, -7.206], [-9.231, 0.001, -5.362], [-10.773, 2.666, -5.35], [-6.154, 5.333, -5.34], [-7.693, 2.667, -5.359], [-3.078, 5.325, -5.327], [-4.621, 2.662, -5.333], [0.003, 0.002, -5.348], [-1.538, 2.658, -5.341], [-10.766, 4.442, -4.723], [0.002, 1.776, -4.717], [-7.694, 4.442, -4.725], [-9.231, 1.778, -4.727], [-4.619, 4.44, -4.712], [-6.159, 1.778, -4.715], [-1.534, 4.438, -4.718], [-3.078, 1.775, -4.713], [-10.768, 4.441, -2.831], [0.0, 1.776, -2.831], [-7.692, 4.441, -2.831], [-9.23, 1.776, -2.831], [-4.615, 4.441, -2.831], [-6.153, 1.776, -2.831], [-1.538, 4.441, -2.831], [-3.077, 1.776, -2.831], [0.0, 3.553, -2.204], [-1.538, 0.888, -2.204], [-9.23, 3.553, -2.204], [-10.768, 0.888, -2.204], [-6.153, 3.553, -2.204], [-7.692, 0.888, -2.204], [-3.077, 3.553, -2.204], [-4.615, 0.888, -2.204], [0.0, 3.553, -0.317], [-1.538, 0.888, -0.317], [-9.23, 3.553, -0.317], [-10.768, 0.888, -0.317], [-6.153, 3.553, -0.317], [-7.692, 0.888, -0.317], [-3.077, 3.553, -0.317], [-4.615, 0.888, -0.317], [-9.23, 0.0, 0.314], [-10.768, 2.664, 0.314], [-6.153, 5.329, 0.314], [-7.692, 2.664, 0.314], [-3.077, 5.329, 0.314], [-4.615, 2.664, 0.314], [0.0, 0.0, 0.314], [-1.538, 2.664, 0.314], [-9.23, 0.0, 2.206], [-10.768, 2.664, 2.206], [-6.153, 5.329, 2.206], [-7.692, 2.664, 2.206], [-3.077, 5.329, 2.206], [-4.615, 2.664, 2.206], [0.0, 0.0, 2.206], [-1.538, 2.664, 2.206], [0.0, 3.553, 2.831], [-1.538, 0.888, 2.831], [-9.23, 3.553, 2.831], [-10.768, 0.888, 2.831], [-6.153, 3.553, 2.831], [-7.692, 0.888, 2.831], [-3.077, 3.553, 2.831], [-4.615, 0.888, 2.831], [-0.003, 3.554, 4.73], [-1.539, 0.883, 4.729], [-9.232, 3.552, 4.722], [-10.774, 0.889, 4.721], [-6.152, 3.561, 4.717], [-7.691, 0.893, 4.713], [-3.075, 3.549, 4.729], [-4.607, 0.89, 4.718], [-10.767, 4.443, 5.345], [-0.008, 1.776, 5.35], [-7.693, 4.45, 5.337], [-9.233, 1.77, 5.34], [-4.611, 4.445, 5.349], [-6.146, 1.781, 5.329], [-1.544, 4.437, 5.365], [-3.073, 1.773, 5.361], [-6.141, 1.784, 7.201], [-7.694, 4.455, 7.223], [-9.235, 1.761, 7.236], [-4.61, 4.449, 7.238], [-10.766, 4.443, 7.242], [-0.01, 1.775, 7.245], [-3.068, 1.773, 7.267], [-1.546, 4.437, 7.276], [-7.677, 2.668, 7.805], [-10.777, 2.663, 7.838], [-6.148, 0.018, 7.846], [-4.616, 2.673, 7.864], [-12.304, 5.328, 7.871], [-9.228, 5.312, 7.884], [-3.091, 5.33, 7.909], [-1.537, 2.661, 7.912], [-7.675, 2.672, 9.655], [-6.151, 0.04, 9.726], [-10.769, 2.658, 9.726], [-4.616, 2.687, 9.743], [-12.289, 5.322, 9.766], [-1.525, 2.66, 9.833], [-3.103, 0.01, 9.836], [-9.227, 5.299, 9.854], [-9.218, 1.792, 10.256], [-7.622, 4.414, 10.388], [-6.156, 1.823, 10.428], [-1.533, 4.479, 10.414], [-12.251, 1.755, 10.434], [-4.68, 4.439, 10.451], [-3.122, 1.8, 10.444], [-10.797, 4.389, 10.465], [-8.469, 2.596, 12.316], [-1.5, 2.712, 12.34], [-9.156, 5.269, 12.508], [-3.085, 5.315, 12.512], [-6.233, 3.985, 12.826], [-0.001, 0.105, 12.841], [-6.283, 1.36, 13.076], [-11.118, 2.759, 13.089], [-3.864, 2.64, 13.813], [-8.884, 2.62, 14.711], [-4.434, 5.284, 14.91], [-10.504, 5.283, 14.957], [-1.374, 3.991, 14.924], [-7.598, 5.242, 15.083], [-1.435, 1.341, 14.947], [-6.303, 2.655, 15.568], [-11.375, 2.61, 16.055], [-3.88, 2.648, 16.628], [-11.949, 5.289, 17.188], [-8.923, 3.966, 17.345], [-8.86, 1.293, 17.311], [-2.651, 5.3, 17.215], [-5.695, 5.327, 17.239], [-1.492, 2.648, 17.83], [-6.414, 2.646, 18.379], [-11.365, 2.64, 18.923], [-7.152, 5.3, 19.512], [-3.994, 4.018, 19.457], [-3.928, 1.346, 19.417], [-10.181, 5.317, 19.53], [-0.894, 5.326, 19.541], [-8.929, 2.638, 20.08], [-1.476, 2.668, 20.698], [-6.53, 2.671, 21.201]]}, "structure_relaxed_in_r2scan": {"lattice_angstrom": [[0.0, 5.329, 0.0], [-12.307, 0.0, 0.0], [-2.181, 2.595, 36.442]], "species": ["Nb", "Nb", "Nb", "Au", "Nb", "Nb", "Au", "Nb", "Au", "Nb", "Nb", "Nb", "Nb", "Nb", "Si", "C", "C", "C", "C", "C", "C", "C", "C", "Si", "Si", "Si", "Si", "Si", "Si", "Si", "Si", "C", "C", "C", "C", "C", "C", "C", "C", "Si", "Si", "Si", "Si", "Si", "Si", "Si", "Si", "C", "C", "C", "C", "C", "C", "C", "C", "Si", "Si", "Si", "Si", "Si", "Si", "Si", "Si", "C", "C", "C", "C", "C", "C", "C", "C", "Si", "Si", "Si", "Si", "Si", "Si", "Si", "Si", "C", "C", "C", "C", "C", "C", "C", "C", "Si", "Si", "Si", "Si", "Si", "Si", "Si", "Si", "C", "C", "C", "C", "C", "C", "C", "C", "Si", "Si", "Si", "Si", "Si", "Si", "Si", "Si", "C", "C", "C", "C", "C", "C", "C", "C", "Si", "Si", "Si", "Si", "Si", "Si", "Si", "Si", "C", "C", "C", "C", "C", "C", "C", "C", "Si", "Si", "Si", "Si", "Si", "Si", "Si", "Si", "C", "C", "C", "C", "C", "C", "C", "C", "Si", "Si", "Si", "Si", "Si", "Si", "Si", "Si", "Si", "Nb", "Nb", "Nb", "Nb", "Au", "Nb", "Nb", "Au", "Nb", "Nb", "Nb", "Nb", "Au", "Nb", "Nb", "Au", "Nb", "Nb", "Nb", "Nb", "Au", "Nb", "Nb", "Au", "Nb", "Nb", "Nb", "Nb", "Au", "Nb", "Nb", "Au", "Nb"], "cartesian_positions_angstrom": [[-9.154, 1.299, -14.677], [-9.239, 4.018, -14.61], [-0.164, 2.696, -14.667], [-3.133, 2.787, -14.731], [-6.213, 2.733, -14.575], [-1.796, 0.049, -14.347], [-6.771, 0.038, -13.532], [-11.765, 5.196, -12.707], [-10.595, 2.521, -12.677], [-4.428, 1.334, -12.654], [-4.403, 4.042, -12.32], [-1.564, 2.883, -12.195], [-7.529, 2.755, -12.121], [-9.14, 5.216, -11.988], [-2.161, 0.286, -11.981], [-6.093, 3.529, -10.457], [-0.04, 3.59, -10.436], [-10.767, 0.859, -10.434], [-7.729, 0.953, -10.41], [-9.15, 3.596, -10.388], [-4.608, 0.844, -10.389], [-3.049, 3.55, -10.367], [-1.568, 0.919, -10.312], [-12.265, 1.784, -9.827], [-6.13, 1.752, -9.804], [-10.79, 4.428, -9.805], [-9.242, 1.817, -9.779], [-7.603, 4.494, -9.78], [-3.131, 1.782, -9.716], [-4.602, 4.438, -9.707], [-1.523, 4.446, -9.689], [-12.307, 1.786, -7.905], [-10.766, 4.437, -7.895], [-6.157, 1.779, -7.884], [-9.245, 1.792, -7.881], [-7.67, 4.46, -7.881], [-4.615, 4.436, -7.839], [-3.091, 1.781, -7.835], [-1.541, 4.448, -7.828], [-9.229, 0.009, -7.267], [-7.694, 2.672, -7.26], [-12.294, 0.012, -7.248], [-10.775, 2.671, -7.247], [-1.536, 2.66, -7.234], [-6.153, 0.015, -7.229], [-4.628, 2.661, -7.219], [-3.08, 5.334, -7.213], [-9.23, 0.005, -5.361], [-10.773, 2.669, -5.349], [-6.153, 5.336, -5.338], [-7.694, 2.671, -5.356], [-3.078, 5.33, -5.33], [-4.621, 2.667, -5.332], [0.005, 0.006, -5.35], [-1.536, 2.663, -5.341], [-10.766, 4.445, -4.725], [0.002, 1.779, -4.718], [-7.694, 4.445, -4.725], [-9.232, 1.781, -4.728], [-4.618, 4.444, -4.713], [-6.159, 1.782, -4.716], [-1.534, 4.442, -4.72], [-3.078, 1.779, -4.715], [-10.768, 4.441, -2.831], [0.0, 1.776, -2.831], [-7.692, 4.441, -2.831], [-9.23, 1.776, -2.831], [-4.615, 4.441, -2.831], [-6.153, 1.776, -2.831], [-1.538, 4.441, -2.831], [-3.077, 1.776, -2.831], [0.0, 3.553, -2.204], [-1.538, 0.888, -2.204], [-9.23, 3.553, -2.204], [-10.768, 0.888, -2.204], [-6.153, 3.553, -2.204], [-7.692, 0.888, -2.204], [-3.077, 3.553, -2.204], [-4.615, 0.888, -2.204], [0.0, 3.553, -0.317], [-1.538, 0.888, -0.317], [-9.23, 3.553, -0.317], [-10.768, 0.888, -0.317], [-6.153, 3.553, -0.317], [-7.692, 0.888, -0.317], [-3.077, 3.553, -0.317], [-4.615, 0.888, -0.317], [-9.23, 0.0, 0.314], [-10.768, 2.664, 0.314], [-6.153, 5.329, 0.314], [-7.692, 2.664, 0.314], [-3.077, 5.329, 0.314], [-4.615, 2.664, 0.314], [0.0, 0.0, 0.314], [-1.538, 2.664, 0.314], [-9.23, 0.0, 2.206], [-10.768, 2.664, 2.206], [-6.153, 5.329, 2.206], [-7.692, 2.664, 2.206], [-3.077, 5.329, 2.206], [-4.615, 2.664, 2.206], [0.0, 0.0, 2.206], [-1.538, 2.664, 2.206], [0.0, 3.553, 2.831], [-1.538, 0.888, 2.831], [-9.23, 3.553, 2.831], [-10.768, 0.888, 2.831], [-6.153, 3.553, 2.831], [-7.692, 0.888, 2.831], [-3.077, 3.553, 2.831], [-4.615, 0.888, 2.831], [-0.003, 3.554, 4.729], [-1.539, 0.884, 4.727], [-9.232, 3.551, 4.719], [-10.774, 0.888, 4.72], [-6.152, 3.56, 4.716], [-7.691, 0.893, 4.709], [-3.074, 3.549, 4.726], [-4.606, 0.89, 4.717], [-10.766, 4.442, 5.345], [-0.007, 1.777, 5.35], [-7.695, 4.45, 5.333], [-9.232, 1.768, 5.338], [-4.61, 4.444, 5.346], [-6.145, 1.78, 5.326], [-1.544, 4.438, 5.364], [-3.07, 1.774, 5.36], [-6.14, 1.784, 7.195], [-7.698, 4.454, 7.217], [-9.231, 1.762, 7.23], [-4.611, 4.447, 7.234], [-10.765, 4.441, 7.239], [-0.009, 1.778, 7.244], [-3.067, 1.776, 7.265], [-1.545, 4.439, 7.275], [-7.675, 2.669, 7.803], [-10.772, 2.662, 7.842], [-6.152, 0.016, 7.839], [-4.616, 2.671, 7.868], [-12.3, 5.33, 7.87], [-9.23, 5.314, 7.882], [-3.093, 5.333, 7.901], [-1.536, 2.663, 7.916], [-7.66, 2.673, 9.646], [-6.152, 0.038, 9.705], [-10.755, 2.65, 9.718], [-4.618, 2.68, 9.747], [-12.287, 5.322, 9.751], [-1.517, 2.663, 9.85], [-3.111, 0.013, 9.837], [-9.231, 5.301, 9.87], [-9.197, 1.806, 10.263], [-7.611, 4.412, 10.394], [-6.156, 1.809, 10.44], [-1.532, 4.496, 10.413], [-12.225, 1.746, 10.452], [-4.696, 4.428, 10.458], [-3.128, 1.805, 10.451], [-10.816, 4.371, 10.496], [-8.496, 2.591, 12.335], [-1.501, 2.737, 12.33], [-9.13, 5.244, 12.567], [-3.12, 5.281, 12.549], [-6.263, 3.969, 12.816], [-0.032, 0.133, 12.758], [-6.307, 1.346, 13.087], [-11.147, 2.795, 13.134], [-3.894, 2.636, 13.833], [-8.883, 2.557, 14.718], [-4.45, 5.274, 14.937], [-10.554, 5.312, 14.987], [-1.375, 3.994, 14.909], [-7.603, 5.205, 15.121], [-1.416, 1.366, 14.951], [-6.324, 2.618, 15.596], [-11.377, 2.652, 16.089], [-3.858, 2.635, 16.672], [-11.976, 5.294, 17.218], [-8.912, 3.947, 17.374], [-8.869, 1.291, 17.314], [-2.638, 5.291, 17.227], [-5.658, 5.286, 17.288], [-1.49, 2.634, 17.856], [-6.408, 2.606, 18.394], [-11.358, 2.654, 18.949], [-7.168, 5.264, 19.494], [-3.988, 4.003, 19.484], [-3.913, 1.353, 19.468], [-10.197, 5.334, 19.541], [-0.883, 5.328, 19.568], [-8.96, 2.643, 20.072], [-1.469, 2.64, 20.737], [-6.527, 2.633, 21.204]]}}], "notes_on_the_results": {"notes": ["the search could add or remove atoms at the chemical potentials given, as if from a reservoir, and the interface energy includes what that gained; had the two crystals been their only source, with pure elements left over, the same cells would give 1.79 J/m², or less if those elements reacted in turn"]}, "run_times": ["structure search with the learned potential PET-MAD (193 atoms): 1,027 s on 16 vCPUs (AMD EPYC).", "r²SCAN relaxation in our DFT code (193 atoms): 487 s on 16 vCPUs (Intel Xeon).", "r²SCAN single point in our DFT code (193 atoms): 1,056 s on 16 vCPUs (Intel Xeon)."]}